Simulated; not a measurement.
{"formula": "Li2NbVS4", "space_group": "P-6m2", "property": "effective masses", "method": {"name": "r²SCAN without spin–orbit coupling or phonons, as the bare bands' conductivity masses, averaged over each edge's carriers at 300 K", "program": "The DFT code and BoltzTraP2 26.3.1"}, "notes": ["A carrier's mass is the harmonic mean over directions.", "The distance to the next band is the least at one k-point, among the states within 0.1 eV of the edge.", "The masses are averaged over magnetic domains.", "The moments are held in their order, which a real crystal may have lost at 300 K. Another order, even of nearly the same energy, can halve or double a heavy mass.", "Values are capped at 50 mₑ. A heavier mass is only rough, and the interpolation's noise can make it far too light.", "The magnetic cell is 4 times as large as the crystal's primitive cell. That folds the bands, so the next band can be the same one, brought from another wavevector.", "The remaining notes are on the crystal's structure and ground state.", "A non-collinear magnetic order, of which none was calculated, may be lower.", "r²SCAN can choose the wrong magnetic order, or give one to a crystal that really has none."], "caution": "Some of these results are doubtful; see the notes after them.", "values": {"electron_mass_mₑ": 3.1, "electron_masses_by_direction_mₑ": {"in the ab plane": 2.0, "along c": "over 50"}, "electron_density_of_states_mass_mₑ": 3.3, "effective_density_of_conduction_states_at_300_K_per_cm3": 1.5e+20, "distance_to_the_next_conduction_band_of_its_spin_eV": 0.44, "hole_mass_mₑ": 1.3, "hole_masses_by_direction_mₑ": {"in the ab plane": 0.99, "along c": 2.7}, "hole_density_of_states_mass_mₑ": 1.2, "effective_density_of_valence_states_at_300_K_per_cm3": 3.5e+19, "distance_to_the_next_valence_band_of_its_spin_eV": 0.2}, "structure": {"cell": {"a": 3.344, "c": 12.762}, "sites": [["Li", "2g", 0, 0, 0.2534], ["Nb", "1a", 0, 0, 0], ["V", "1b", 0, 0, 0.5], ["S", "2h", "1/3", "2/3", 0.1238], ["S", "2i", "2/3", "1/3", 0.3854]], "relaxed_in": "r²SCAN", "starting_structure": "a calculated one from the Open Quantum Materials Database"}, "ground_state": {"method": "r²SCAN", "program": "dft", "energy_above_hull_meV_per_atom": 18, "magnetic_order": "antiferromagnetic"}, "notes_on_the_results": {"notes": ["Electrons: 2.04 mₑ in the ab plane and 590 along c, with a harmonic mean of 3.06. Their density-of-states mass, with all bands and valleys, is 3.29 mₑ. At the edge's own wavevector, the next band of its spin lies 0.67 eV higher. Among the states within 0.1 eV of the edge, that vertical distance falls to about 0.44 eV.", "The gap of these bands, 0.11 eV, is well under HSE06's, 0.50, but HSE06 can overstate the gaps of such compounds, so either may be the nearer.", "The real crystal may be a metal, without these band edges.", "The remaining notes are on the crystal's structure and ground state.", "In its magnetic order, a distortion shifts atoms by up to 0.01 Å, which is averaged out in the structure that is given.", "Calculated moments can open a gap as narrow as this crystal's in one that is really a metal, as r²SCAN's do in TaSe₂, though a real gap may also be wider."], "on_the_method": {"known_error": "We have no test on magnets or on bands as narrow as its electrons', whose masses depend strongly on the functional, and whose real carriers often hop as small polarons."}}, "run_times": {"this_property": ["r²SCAN single point with band energies, 5 runs (32 atoms, 144 k-points, spin-polarised): from 61 s (bands at 28 k-points) to 5.2 min (bands at 320 k-points) on 16 vCPUs (Intel Xeon), summing to 18 min.", "BoltzTraP2, band interpolation and Boltzmann transport (32 atoms, 10 bands, 388 irreducible k-points): 5 s on 4 vCPUs (AMD EPYC).", "Together these used 4.7 vCPU-hours."]}}